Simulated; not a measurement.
{"formula": "Ba2NbO(PO4)2F", "space_group": "P2_1", "property": "second-order optical susceptibility", "method": {"name": "r²SCAN perturbation theory to third order, for the electrons at low frequency with the ions held", "program": "The DFT code, with our own scripts for the figures over directions", "known_error": "In our tests on 17 crystals with gaps over 1.5 eV in r²SCAN, a main entry was typically 15% from the one measured with infrared light and at worst 3 times it, in NaNO₂, and small entries were far rougher."}, "notes": ["The response has local fields but no excitons, and keeps r²SCAN's own gap, which is about 3.7 eV on its k-mesh, though a mesh can miss the band edges.", "d is half of χ⁽²⁾, in Voigt's notation with x, y and z along a, b and c. Symmetry, and Kleinman's at low frequency, gives the entries that aren't listed, and all change sign in the inverted crystal.", "A powder's d is Kurtz and Perry's root mean square over orientations, which ignores phase matching. The largest d is a size, without its sign.", "Miller's ratio is the powder's d over the cube of the mean linear susceptibility.", "The remaining notes are on the crystal's structure and ground state.", "In a wide-gap oxide of Ti, V, Nb, Ta, Mo or W, the gap in r²SCAN is typically 0 to 15% below the measured edge of absorption, by our tests."], "structure": {"cell": {"a": 7.099, "b": 7.197, "c": 9.028, "beta": 90.75}, "sites": [["Ba", "2a", 0.1694, 0, 0.0663], ["Ba", "2a", 0.1725, 0.2166, 0.5733], ["Nb", "2a", 0.4757, 0.3561, 0.2517], ["P", "2a", 0.3025, 0.7186, 0.4269], ["P", "2a", 0.3052, 0.5054, 0.9273], ["O", "2a", 0.1778, 0.5785, 0.5026], ["O", "2a", 0.1783, 0.642, 0.0049], ["O", "2a", 0.1885, 0.8758, 0.359], ["O", "2a", 0.1927, 0.3457, 0.8616], ["O", "2a", 0.2401, 0.2838, 0.2681], ["O", "2a", 0.4302, 0.6032, 0.8093], ["O", "2a", 0.4334, 0.6238, 0.3103], ["O", "2a", 0.4526, 0.8018, 0.5382], ["O", "2a", 0.4598, 0.4262, 0.0373], ["F", "2a", 0.2422, 0.9468, 0.7714]], "relaxed_in": "r²SCAN", "starting_structure": "a calculated one from the Materials Project"}, "values": {"powder_d_pm_per_V": 0.52, "largest_d_with_pump_and_harmonic_polarised_alike_pm_per_V": 0.9, "light_polarised_for_that_d": "along b", "d_pm_per_V": {"d22": 0.9, "d16": -0.54, "d23": 0.33, "d14": 0.1}, "refractive_indices_for_light_polarised": {"at θ = 76° from z and φ = 180° from x": 1.694, "along b": 1.719, "at θ = 14° from z and φ = 0° from x": 1.73}, "miller_ratio_pm_per_V": 0.072}, "ground_state": {"method": "r²SCAN", "program": "dft", "energy_above_hull_meV_per_atom": 0, "magnetic_order": "none"}, "run_times": {"this_property": ["r²SCAN DFPT Raman tensors and χ⁽²⁾ with their ground state (30 atoms, 18 k-points, further k-points of its own for the field's response): 4.9 min on 16 vCPUs (Intel Xeon)."]}}